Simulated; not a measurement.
{"formula": "FeNi4Ru", "space_group": "P-1", "property": "electric field gradients and quadrupole couplings", "method": {"name": "r²SCAN", "program": "our DFT code", "known_error": "In our tests on 74 crystals, none a known magnet or with a U, 83 quadrupole couplings lay typically 10% from the measured ones, but small ones can be far off, and in four salts with nearly degenerate d orbitals Fe's Mössbauer splittings were mostly 1.6 to 3 times too large."}, "notes": ["The gradients are for atoms at rest. Vzz is the tensor's principal value of largest size. A coupling is the size of eQVzz/h, for the isotope's tabulated quadrupole moment Q (Stone, IAEA, INDC(NDS)-0833, 2021). A site's number counts its element's sites in the structure's order.", "The gradient at Ni1, Ni2, Ni3 and Ni4 is less sure than the known error says. In our repeats of gradients over 0.3 × 10²¹ V/m² that passed our other checks, our DFT code's and VASP's sizes differed by over a quarter at 17 of 48 sites of Ni and 12 of 44 of Ir, against 4% of all others.", "The gradients are those of the magnetic state, whose order, uneven filling of the orbitals or slight distortion can give a site a gradient or an asymmetry that the structure's symmetry forbids. Where it makes a site's atoms differ, the largest is given. An NQR line leaves out the hyperfine field of that order, which would split it.", "The remaining notes are on the crystal's structure and ground state.", "r²SCAN puts the magnetic metals Cr, Fe and Co too low in energy beside many of their compounds, so one that has been made can seem unstable, most of all where that element is among its competing phases.", "r²SCAN can give a metal moments that are too large, or that the real one lacks, and can choose the wrong order."], "caution": "Some of these results are doubtful; see the notes after them.", "values": {"sites": {"Fe": {"Vzz_1e21_V_per_m2": -1.44, "asymmetry": 0.67}, "Ni1": {"Vzz_1e21_V_per_m2": 1.62, "asymmetry": 0.8, "Vzz_axis": "towards a neighbouring Ni", "isotope": "61Ni", "quadrupole_coupling_size_MHz": 6.35, "highest_NQR_line_MHz": 3.5}, "Ni2": {"Vzz_1e21_V_per_m2": -1.47, "asymmetry": 0.83, "Vzz_axis": "at 69° to its shortest bond (to Fe)", "isotope": "61Ni", "quadrupole_coupling_size_MHz": 5.75, "highest_NQR_line_MHz": 3.19}, "Ni3": {"Vzz_1e21_V_per_m2": 0.9, "asymmetry": 0.55, "Vzz_axis": "at 63° to its shortest bond (to Ni)", "isotope": "61Ni", "quadrupole_coupling_size_MHz": 3.52, "highest_NQR_line_MHz": 1.85}, "Ni4": {"Vzz_1e21_V_per_m2": -1.98, "asymmetry": 0.45, "Vzz_axis": "at 84° to its shortest bond (to Ni)", "isotope": "61Ni", "quadrupole_coupling_size_MHz": 7.77, "highest_NQR_line_MHz": 4.02}, "Ru": {"Vzz_1e21_V_per_m2": -4.29, "asymmetry": 0.59, "isotope": "101Ru", "quadrupole_coupling_size_MHz": 47.7, "highest_NQR_line_MHz": 13.5}}}, "structure": {"cell": {"a": 4.38, "b": 5.061, "c": 6.661, "alpha": 100.6, "beta": 96.45, "gamma": 106.96}, "sites": [["Fe", "2i", 0.2395, 0.2818, 0.4211], ["Ni", "2i", 0.2491, 0.1158, 0.7456], ["Ni", "2i", 0.2516, 0.6254, 0.7368], ["Ni", "2i", 0.2501, 0.9655, 0.0861], ["Ni", "2i", 0.2545, 0.7915, 0.413], ["Ru", "2i", 0.2484, 0.4617, 0.0763]], "relaxed_in": "r²SCAN", "starting_structure": "a calculated one from the Alexandria database"}, "ground_state": {"method": "r²SCAN", "program": "our DFT code", "energy_above_hull_meV_per_atom": 105, "magnetic_order": "ferromagnetic"}, "notes_on_the_results": {"notes": ["By Löwdin's projections, Ni1's d orbitals hold 8.79 electrons, and dxy + dx²−y² − (dxz + dyz)/2 − dz² is +0.05, with z along the axis of Vzz; Ni2's d orbitals hold 8.78 electrons, and dxy + dx²−y² − (dxz + dyz)/2 − dz² is −0.04, with z along the axis of Vzz; Ni4's d orbitals hold 8.79 electrons, and dxy + dx²−y² − (dxz + dyz)/2 − dz² is −0.05, with z along the axis of Vzz. These counts move charge from anions to cations, so they compare only between sites with like neighbours, and to about 0.03 electron. A positive imbalance makes Vzz more positive, but uneven p orbitals, which aren't counted, often outweigh it.", "At Fe and Ru, a coarser mesh of k-points may change the gradient by up to a quarter, or by 0.04 × 10²¹ V/m² where it is small.", "Where the asymmetry is near 1, Vzz's sign and axis say little."]}, "run_times": {"this_property": ["Our DFT code, r²SCAN single point with electric field gradients, 2 runs (12 atoms, spin-polarised): 4.9 min (693 k-points) and 10 min (1,485 k-points) on 16 vCPUs (Intel Xeon).", "Our DFT code, r²SCAN single point (12 atoms, 693 k-points, spin-polarised): 4.7 min on 16 vCPUs (Intel Xeon).", "Together these used 5.3 vCPU-hours."]}}